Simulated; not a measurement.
{"formula": "Ti8Se3", "space_group": "C2/m", "property": "orbital make-up of the electronic states", "method": {"name": "r²SCAN, with Löwdin's projections of the states", "program": "our DFT code", "known_error": "In our tests on 61 crystals, our DFT code and VASP agreed within 0.05 eV on a centre and 1 point on a share nine times in ten, but another choice of orbitals often changes a share by 10 to 60% of itself, and typically moves a centre by 0.1 eV, or by 0.3 for an early metal's d and 0.7 for a metal's p."}, "notes": ["Our DFT code projects the states on free atoms' orbitals, made orthogonal by Löwdin's method, and our own script averages over energy, so counts and shares are approximate.", "A shell's centre is the mean energy of the middle 80% of its filled states, over all its element's atoms, and its marks are the means around their 10% and 90% points. Its count includes its share of the bonds, so a formally empty shell has one too.", "Energies are from the Fermi level, and states are counted down to −17 eV. A shell may have gaps between its marks, so its centre is a mean and needn't be a level. Weight in a distant band can pull a mark far out, and the centre too.", "Densities of states are of both spins, and are converged to about 5%, except beside narrow peaks and in dips. Those at the Fermi level are averaged over about 0.1 eV, so beside a steep edge they take in its tail.", "The rest of the states lies in shells that aren't named, such as most elements' outer s, or in no orbital, as between the atoms. Most metals' empty p shells aren't projected on, so their neighbours' counts and shares take in part of that weight.", "These states are calculated without spin–orbit coupling, which would split Se 4p.", "The remaining notes are on the crystal's structure and ground state.", "r²SCAN can give a metal moments that are too large, or that the real one lacks, and can choose the wrong order."], "caution": "The crystal's structure or ground state is in some doubt; see the notes after the results.", "structure": {"cell": {"a": 25.517, "b": 3.438, "c": 19.644, "beta": 122.16}, "sites": [["Ti", "4i", 0.0096, 0, 0.4166], ["Ti", "4i", 0.0122, 0, 0.9252], ["Ti", "4i", 0.0622, 0, 0.7871], ["Ti", "4i", 0.1508, 0, 0.6946], ["Ti", "4i", 0.1659, 0, 0.3471], ["Ti", "4i", 0.202, 0, 0.9637], ["Ti", "4i", 0.2379, 0, 0.5427], ["Ti", "4i", 0.2756, 0, 0.8953], ["Ti", "4i", 0.2911, 0, 0.3712], ["Ti", "4i", 0.3024, 0, 0.7449], ["Ti", "4i", 0.3312, 0, 0.1598], ["Ti", "4i", 0.3732, 0, 0.5674], ["Ti", "4i", 0.4036, 0, 0.0858], ["Ti", "4i", 0.4251, 0, 0.9325], ["Ti", "4i", 0.4344, 0, 0.4465], ["Ti", "4i", 0.4543, 0, 0.783], ["Se", "4i", 0.0541, 0, 0.3241], ["Se", "4i", 0.1076, 0, 0.1844], ["Se", "4i", 0.1304, 0, 0.5352], ["Se", "4i", 0.1332, 0, 0.0311], ["Se", "4i", 0.2583, 0, 0.2204], ["Se", "4i", 0.4289, 0, 0.3091]], "relaxed_in": "r²SCAN", "starting_structure": "a measured one from the Crystallography Open Database"}, "values": {"filled_shells": {"Ti 3d": {"electrons_per_atom": 3.0, "centre_eV": -1.46, "lower_mark_eV": -5.0, "upper_mark_eV": -0.3}, "Se 4p": {"electrons_per_atom": 4.5, "centre_eV": -5.7, "lower_mark_eV": -7.1, "upper_mark_eV": -3.7}}, "states_at_the_fermi_level_per_eV_per_atom": 0.65, "mean_states_per_eV_per_atom_in_ranges_from_the_fermi_level": {"−1.5 to 0 eV": 1.01, "−0.3 to 0 eV": 0.72, "0 to 0.3 eV": 0.7, "0 to 1.5 eV": 0.92}, "shares_at_the_fermi_level_percent": {"Ti 3d": 92, "Se 4p": 2, "the rest": 6}, "states_at_the_fermi_level_per_eV_per_atom_of_its_element": {"Ti 3d": 0.82, "Se 4p": 0.041}}, "ground_state": {"method": "r²SCAN", "program": "our DFT code", "energy_above_hull_meV_per_atom": 0, "magnetic_order": "antiferromagnetic"}, "notes_on_the_results": {"notes": ["Within 1.5 eV of the Fermi level the density of states, per eV and atom and averaged over about 0.1 eV, is highest (1.34) at the upper end of that range. Within 1.5 eV of the Fermi level it is lowest (0.64) at +0.05 eV.", "The remaining notes are on the crystal's structure and ground state.", "In its magnetic order, a distortion shifts atoms by up to 0.01 Å, which is averaged out in the structure that is given."]}, "run_times": {"this_property": ["Our DFT code, r²SCAN single point with density of states (88 atoms, 54 k-points, 240-point k-mesh for the density of states, spin-polarised): 43 min on 32 vCPUs (AMD EPYC)."]}}